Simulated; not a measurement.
{"formula": "Rb2SeI2Br4", "space_group": "I4/m", "property": "spin–orbit splittings at the band edges", "method": {"name": "r²SCAN with spin–orbit coupling", "program": "dft", "known_error": "In our tests on 11 semiconductors with no atom heavier than tellurium, r²SCAN's split-off energies were typically 5% under the measured ones (in Carrier and Wei, arXiv:cond-mat/0403409), while its gaps are usually too narrow, and its spin splittings have had only one test against measurement (Sakano et al., arXiv:1205.3005)."}, "notes": ["The bands, and so the gap, were made self-consistent with spin–orbit coupling, with no atom moved.", "The crystal has an inversion, which with time reversal keeps every level twofold, so no band's spins are split.", "Coordinates of k are in the reciprocal axes of the conventional cell.", "The remaining notes are on the crystal's structure and ground state.", "The gap of a halide in r²SCAN+rVV10 is typically 25 to 35% too narrow, by our tests.", "With spin–orbit coupling a gap in r²SCAN+rVV10 is usually too narrow, so it needn't be nearer the real one than the gap without."], "values": {"r²SCAN_gap_without_the_coupling_eV": 1.4, "r²SCAN_gap_with_the_coupling_eV": 1.21, "valence_top_at": "Γ", "conduction_bottom_at": "zone-boundary point k = (0.5, 0, 0.5)", "valence_spin_splitting_meV": 0, "valence_spin_splitting_coefficient_α_eV_Å": 0, "conduction_spin_splitting_meV": 0, "conduction_spin_splitting_coefficient_α_eV_Å": 0}, "structure": {"cell": {"a": 7.582, "c": 10.926}, "sites": [["Rb", "4d", 0, 0.5, 0.25], ["Se", "2a", 0, 0, 0], ["I", "4e", 0, 0, 0.2564], ["Br", "8h", 0.2159, 0.2644, 0]], "relaxed_in": "r²SCAN+rVV10", "starting_structure": "a calculated one, made by putting other elements into a structure from the Materials Project or the Crystallography Open Database and relaxing it with the learned potential PET-OMat"}, "ground_state": {"method": "r²SCAN+rVV10", "program": "dft", "energy_above_hull_meV_per_atom": 21, "magnetic_order": "none"}, "notes_on_the_results": {"notes": ["Without the coupling, neither edge is a threefold level that lies clear of the other bands, so no split-off energy is given."]}, "run_times": {"this_property": ["r²SCAN single point, 2 runs (9 atoms): 6 s (3×3×3 k-mesh) and 11 s (5×5×5 k-mesh) on 4 vCPUs (Intel Xeon).", "r²SCAN single point with band energies, 2 runs (9 atoms, 3×3×3 k-mesh): 11 s (bands at 54 k-points) and 11 s (bands at 29 k-points) on 4 vCPUs (Intel Xeon).", "r²SCAN+SOC single point with band energies (9 atoms, 3×3×3 k-mesh, with a search for the band edges over many further k-points): 4 s on 16 vCPUs (AMD EPYC).", "Together these used 3.7 vCPU-minutes."]}}